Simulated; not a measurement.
{"formula": "FeSn(PO4)2", "space_group": "P2_1/m", "property": "electronic permittivity and Born charges", "method": {"name": "HSE06 perturbation theory, with the ions held, on the structure from r²SCAN+U (U = 2.5 eV on Fe), in its magnetic order and averaged over that order's domains", "program": "dft", "known_error": "In our tests of HSE06 on 15 magnetic insulators, beside four in which it gave no value or didn't finish, the electronic permittivity was typically 6% from the measured one, and no crystal's mean error was much over 10%, except in two compounds of Eu, whose values were 20 and 51% too high."}, "notes": ["The indices and the reflectance, at normal incidence, hold well below the gap and above the vibrations, and the polarisability is by Clausius and Mossotti's relation. A single permittivity is a mean over directions, and the single index and the reflectance follow from the mean electronic permittivity. The principal indices are listed lowest first, and the birefringence is their spread.", "Tensors have x along a and y in the plane of a and b, and a Born tensor is that of the atom at its site's listed position, with a row for each direction of the field. An element's sites are numbered in the structure's order.", "The structure's stability wasn't tested in HSE06.", "The values leave out spin–orbit coupling.", "The remaining notes are on the crystal's structure and ground state.", "In our tests on oxides, the gap in r²SCAN with a U missed measured ones by 0.5 eV on average, and was about as often too wide as too narrow.", "r²SCAN+U can choose the wrong magnetic order, or give one to a crystal that really has none."], "structure": {"cell": {"a": 4.945, "b": 5.937, "c": 9.886, "beta": 91.1}, "sites": [["Fe", "2e", 0.0696, 0.25, 0.2262], ["Sn", "2e", 0.4319, 0.25, 0.7233], ["P", "2e", 0.6102, 0.25, 0.4117], ["P", "2e", 0.865, 0.25, 0.9091], ["O", "2e", 0.1643, 0.25, 0.8717], ["O", "2e", 0.3093, 0.25, 0.3898], ["O", "2e", 0.6823, 0.25, 0.5637], ["O", "2e", 0.8418, 0.25, 0.0598], ["O", "4f", 0.2911, 0.5503, 0.1618], ["O", "4f", 0.2476, 0.5443, 0.6567]], "relaxed_in": "r²SCAN+U (U = 2.5 eV on Fe)", "starting_structure": "a calculated one from the Materials Project"}, "values": {"electronic_permittivity": 2.94, "refractive_index": 1.71, "principal_refractive_indices": [1.703, 1.706, 1.73], "birefringence": 0.027, "reflectance_below_the_gap": 0.069, "electronic_polarisability_Å3_per_formula_unit": 13.6, "electronic_permittivity_tensor": [[2.9, 0, 0.01], [0, 2.91, 0], [0.01, 0, 2.99]], "born_charges_e": [{"site": "Fe", "mean": 2.46, "tensor": [[2.46, 0, 0.28], [0, 2.25, 0], [0.4, 0, 2.67]]}, {"site": "Sn", "mean": 4.22, "tensor": [[4.11, 0, 0.05], [0, 4.35, 0], [-0.15, 0, 4.18]]}, {"site": "P1", "mean": 3.7, "tensor": [[3.2, 0, -0.31], [0, 3.81, 0], [0.15, 0, 4.08]]}, {"site": "P2", "mean": 3.63, "tensor": [[3.88, 0, 0.52], [0, 2.94, 0], [-0.05, 0, 4.06]]}, {"site": "O1", "mean": -1.78, "tensor": [[-2.82, 0, 0.75], [0, -1.08, 0], [0.82, 0, -1.45]]}, {"site": "O2", "mean": -1.62, "tensor": [[-2.15, 0, -0.63], [0, -1.15, 0], [-0.59, 0, -1.56]]}, {"site": "O3", "mean": -1.76, "tensor": [[-1.12, 0, 0.12], [0, -1.14, 0], [0.09, 0, -3.03]]}, {"site": "O4", "mean": -1.71, "tensor": [[-1.18, 0, -0.22], [0, -1.05, 0], [-0.31, 0, -2.91]]}, {"site": "O5", "mean": -1.71, "tensor": [[-1.7, 0.09, -0.6], [-0.05, -1.92, 0.35], [-0.52, 0.28, -1.52]]}, {"site": "O6", "mean": -1.85, "tensor": [[-1.49, 0.02, 0.32], [-0.11, -2.56, 0.67], [0.34, 0.49, -1.5]]}]}, "ground_state": {"method": "r²SCAN+U", "program": "dft", "energy_above_hull_meV_per_atom": 29, "magnetic_order": "antiferromagnetic"}, "run_times": {"this_property": ["HSE06 single point (48 atoms, 8 k-points, spin-polarised): 15 min on 16 vCPUs (Intel Xeon).", "HSE06 DFPT permittivity and Born charges with their ground state (48 atoms, 8 k-points, further k-points of its own for the field's response, spin-polarised): 40 min on 32 vCPUs (Intel Xeon).", "Together these used 26 vCPU-hours."]}}